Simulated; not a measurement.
{"fragment": "Ru(Me-amd)(CO)2", "formula": "RuC6H9N2O2", "abbreviations": {"Me-amd": "N,N'-dimethylacetamidinate, C4H9N2"}, "face": "Ru(0001)", "about": "Part of a network of reactions for the thermal atomic layer deposition of Ru on itself. The slab was cut from the crystal at rev-vdW-DF2's lattice (a = 2.711, c = 4.276 Å), and is 6.4 Å thick, with its lowest 50% of atoms held. In rev-vdW-DF2's tests of this slab with Cl, CO and an adatom, a finer k-mesh than the energies' moved an energy of adsorption by up to 0.01 eV (0.5%), a wider cell (where the site was the same) by 0.01 eV (0.6%), and more held layers by 0.07 eV (3.3%), where the percentages are of those energies' mean size.", "method": "Plane-wave PAW DFT. rev-vdW-DF2 made the structures and vibrations, from starts that learned potentials proposed, and r²SCAN+rVV10, optB88-vdW and RPBE are single points on those structures. optB88-vdW is close kin to rev-vdW-DF2, so their agreement shows little, and RPBE has no dispersion, so it binds large fragments too weakly. A star marks what is adsorbed. Each fragment is alone in its cell on a clean face, where a film that grows is crowded and rough. Energies are electronic, with no zero-point energy unless they say so. The slab is Ru100, with its lowest 50 atoms held, in a cell of 1.59 nm² by 25 Å, with a dipole correction. Its k-mesh is 2×2 shifted for structures and 3×3 shifted for energies, which are extrapolated from a Gaussian smearing of 0.2 eV. Each energy had a search for lower electronic states. rev-vdW-DF2's also tested for a magnet, and the other methods have spin only where it found one. Free molecules and solids were relaxed in rev-vdW-DF2 too, in cells and meshes of their own, and each method has one cutoff for them and the slab. Atoms count as bonded within 1.22 times the sum of their covalent radii plus 0.1 Å, and hollows of different stacking aren't told apart. Wavenumbers are with the slab held still, so by the reduced mass the stretch of a bond to one of its atoms is too low, by up to about half where that atom is much the lighter.", "search": "The learned potential PET-MAD relaxed 64 starts, which were made by docking it at random sites. It then tried 32 changes to the lowest. Another learned potential relaxed 96 more starts. DFT relaxed 4 of the proposed structures.", "known_errors": ["Against 9 binding energies of H, O and small molecules on Ru, Rh and Ir, derived from measurements, the mean absolute error was 0.33 eV (29% of the mean size) in rev-vdW-DF2, 0.49 (43%) in r²SCAN+rVV10, 0.33 (29%) in optB88-vdW and 0.29 (25%) in RPBE. In rev-vdW-DF2, all of them were too strong. RPBE's error is mostly that of NH₃ and two alkanes, which it binds too weakly or not at all. In rev-vdW-DF2, 7 differences between them of over 0.2 eV (0.61 on average) were 25% off, and 100% had the right sign. So rev-vdW-DF2 missed our pass mark (0.2 eV and 25%, with differences under 50% off and 85% right in sign). Trends between faces are barely tested. No measured case had a halogen, a precursor or a large ligand, or was on Mo or a compound.", "In all 26 whole reactions that were checked against tabulated enthalpies (of metal halides, carbonyls and RuO₄), all four methods put the way from the gaseous precursor to the film too far uphill, by a mean 1.6 to 1.9 eV a molecule (47% to 57% of the mean size). Their spread doesn't show this error, and how it's shared among the steps is unknown.", "A random 75 early fragments were searched again, about three times as hard and from another seed. In rev-vdW-DF2 that found a state over 0.1 eV lower (3% of a mean formation energy) in 6 of them, by at most 0.8 eV. The larger ones among them had had about 50 to 65 starts on PET-MAD, where later ones have 112."], "formation_energy_eV": {"reaction": "Ru(solid) + 6 CH4(g) + 2 NH3(g) + 2 H2O(g) → Ru(Me-amd)(CO)2* + 12.5 H2(g)", "rev-vdW-DF2": 5.23, "r²SCAN+rVV10": 5.92, "optB88-vdW": 5.01, "RPBE": 8.79, "range": "3.78 eV, 61% of their mean size (0.91 eV without RPBE)", "signs": "agree"}, "in_rev-vdW-DF2": {"bonded": "Ru to 3 Ru; N to 1 Ru (×2); C to 1 Ru; C to 3 Ru", "bonds_to_the_slab_Å": {"Ru1–Ru(s)": [2.52, 2.67, 3.08], "N6–Ru(s)": [2.08], "C7–Ru(s)": [2.21], "N12–Ru(s)": [2.1], "C19–Ru(s)": [2.04, 2.09, 2.09]}, "own_bonds_Å": {"Ru1–N6": 2.02, "C2–N6": 1.46, "N6–C7": 1.48, "C7–C8": 1.51, "Ru1–N12": 2.12, "C7–N12": 1.48, "N12–C13": 1.47, "Ru1–C17": 1.88, "C17–O18": 1.17, "Ru1–O20": 2.16, "C19–O20": 1.26}, "bader_charge_e": -0.88, "bader_charges_e": {"Ru1": 0.8, "C2": 0.32, "N6": -0.94, "C7": 0.42, "C8": 0.02, "N12": -0.99, "C13": 0.32, "C17": 0.81, "O18": -1.11, "C19": 0.35, "O20": -1.07}, "work_function_eV": {"clean": 5.29, "with_it": 4.69}, "d_band_centre_of_the_bonded_atoms_when_clean_eV": -1.46, "largest_move_of_a_slab_atom_Å": 0.12, "wavenumbers_cm-1": "53 64 90 99 113 148 169 174 194 204 247 262 290 296 328 332 336 343 350 366 371 411 433 452 477 518 535 559 604 716 807 998 1011 1066 1075 1078 1112 1121 1132 1188 1341 1344 1379 1386 1397 1406 1415 1424 1433 1438 1900 2843 2881 2894 2946 2952 3006 3007 3021 3038", "poses_and_their_eV_above_it_on_the_structures_mesh": [["Ru to 3 Ru; N to 1 Ru (×2); C to 1 Ru; C to 3 Ru", 0.0], ["Ru to 3 Ru; N to 1 Ru; C to 1 Ru (×2); N to 2 Ru", 0.2], ["Ru to 3 Ru; N to 1 Ru (×2); C to 1 Ru", 0.44]], "structure_Å": "Ru1 0.00 0.00 2.21; C2 -0.98 2.85 2.90; H3 -1.13 2.62 3.97; H4 -1.70 3.64 2.61; H5 0.04 3.23 2.75; N6 -1.17 1.65 2.09; C7 -2.49 0.98 2.10; C8 -3.45 1.40 3.19; H9 -3.02 1.23 4.20; H10 -4.38 0.84 3.11; H11 -3.70 2.47 3.10; N12 -2.07 -0.43 2.09; C13 -2.72 -1.37 3.02; H14 -2.26 -2.36 2.89; H15 -2.59 -1.04 4.06; H16 -3.80 -1.46 2.80; C17 1.62 0.76 2.79; O18 2.49 1.23 3.41; C19 0.75 -2.42 1.36; O20 0.57 -2.06 2.55; Ru(s) 0.79 -0.86 -0.03; Ru(s) -0.59 1.54 0.10; Ru(s) -2.01 -0.88 0.05; Ru(s) -3.30 1.45 0.10; Ru(s) 2.14 -3.24 0.09; Ru(s) -0.64 -3.28 0.07"}, "notes_on_the_results": {"doubts": ["It has a ligand that touches its Ru only by another atom than the usual C, which is 2.67 Å away."]}, "run_times": ["a search for a fragment's poses with the learned potential PET-MAD (120 atoms): 604 s on 16 vCPUs (AMD EPYC).", "relaxations with a learned potential, and not DFT (120 atoms): 22 s on one shared H100.", "rev-vdW-DF2 relaxation of a slab, 5 runs (100 to 120 atoms): 82 to 683 s each on 16 vCPUs (AMD EPYC).", "rev-vdW-DF2 single point on a slab, with a search for lower electronic states, 2 runs (100 atoms): 47 to 779 s each on 16 vCPUs (AMD EPYC).", "r²SCAN+rVV10 single point on a slab, with a search for lower electronic states, 2 runs (100 to 120 atoms): 266 to 310 s each on 16 vCPUs (AMD EPYC).", "optB88-vdW single point on a slab, with a search for lower electronic states, 2 runs (100 to 120 atoms): 78 to 126 s each on 16 vCPUs (AMD EPYC).", "RPBE single point on a slab, with a search for lower electronic states, 2 runs (100 to 120 atoms): 54 to 112 s each on 16 vCPUs (AMD EPYC).", "a run of the DFT code that needed more memory (120 atoms): 689 s on 16 vCPUs (AMD EPYC).", "rev-vdW-DF2 single point on a slab, with a search for lower electronic states (120 atoms): 448 s on 32 vCPUs (AMD EPYC).", "rev-vdW-DF2 force constants of an adsorbate by finite differences in the DFT code, 4 runs (120 atoms): 914 to 1,799 s each on 16 vCPUs (AMD EPYC)."]}